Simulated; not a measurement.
{"formula": "FrFeMo2O8", "space_group": "P-3", "property": "band gap", "method": {"name": "HSE06, without phonons or spin–orbit coupling, but for the values that name the coupling", "program": "dft", "known_error": "In our tests on 44 magnetic insulators of 3d metals, HSE06 missed the measured gap, mostly an edge of absorption, by 0.7 eV on average, and was usually too wide."}, "notes": ["Whether the gap is direct is judged in the zone of the magnetic cell, which is twice as large as the crystal's primitive cell and folds its bands.", "Excitations within a partly filled d shell can absorb light far below this gap.", "That is with the moments along c, and is only an estimate, since a magnet's band edges may be other states in the two methods.", "The remaining notes are on the crystal's structure and ground state.", "Nearly all the compounds of Fr from which the hull is built are copies of like elements' compounds, so a missing competing phase is likelier than usual.", "r²SCAN+U can choose the wrong magnetic order, or give one to a crystal that really has none."], "values": {"band_gap_eV": 3.94, "gap_type": "indirect", "least_direct_gap_eV": 3.98, "band_gap_with_spin_orbit_eV": 3.93, "sizes_of_the_largest_moments_within_atomic_spheres_μB": {"Fe": 4.08}}, "structure": {"cell": {"a": 5.569, "c": 8.487}, "sites": [["Fr", "1a", 0, 0, 0], ["Fe", "1b", 0, 0, 0.5], ["Mo", "2d", "1/3", "2/3", 0.3002], ["O", "2d", "1/3", "2/3", 0.0968], ["O", "6g", 0.0871, 0.3254, 0.3628]], "relaxed_in": "r²SCAN+U (U = 2.5 eV on Fe and 2.7 eV on Mo)", "starting_structure": "a guess, made by putting other elements into another crystal's structure, with its cell estimated from like compounds, by learned potentials and a fit to DFT's volumes"}, "ground_state": {"method": "r²SCAN+U", "program": "dft", "energy_above_hull_meV_per_atom": 0, "band_gap_eV": 2.96, "band_gap_with_spin_orbit_eV": 2.95, "magnetic_order": "antiferromagnetic"}, "notes_on_the_results": {"notes": ["The gap with spin–orbit coupling is HSE06's, less the 0.01 eV that the coupling takes from the gap in r²SCAN+U on this structure."]}, "run_times": {"this_property": ["HSE06 single point with band energies (24 atoms, 8 k-points, bands at 7 k-points, spin-polarised): 32 s on 32 vCPUs (AMD EPYC)."]}}